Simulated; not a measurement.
{"formula": "Ti6CBr12", "space_group": "P-1", "property": "relaxed structure and formation energy", "method": {"name": "r²SCAN+U+rVV10 (U = 1.4 eV on Ti)", "program": "dft", "known_error": "On oxides and halides with a U in our tests, it missed measured formation enthalpies by 0.03 eV per atom and volumes by 2% on average. Its competing phases and elements may have used any of our builds. Put on one zero, their energies agreed within 0.13 meV per atom in nine of ten, but about one magnetic run in fifty ended in another state."}, "notes": ["A learned potential took the relaxation's first steps, and DFT finished it. No distortion of lower symmetry was looked for, except any that an order of spins or orbitals brings, so the crystal may be unstable against one.", "The hull is built from a list of measured and predicted phases of these elements, in the same method. Most of those were relaxed by a learned potential and then loosely by DFT, which in a few left the potential's cell as it was.", "The energies of the metals with a U, and of O₂, F₂ and Cl₂, each have a shift that is fitted to measured formation enthalpies.", "A label such as Ti1 counts that element's sites, in the structure's order.", "A non-collinear magnetic order, of which none was calculated, may be lower.", "In our tests on five chlorides and bromides, the gap in r²SCAN with a U was up to 1.5 eV too narrow.", "r²SCAN+U+rVV10 can choose the wrong magnetic order, or give one to a crystal that really has none.", "A U can give moments to a compound with one d electron that really has none, as it does the metal SrVO₃, and VO₂, whose ions really pair.", "With a U, an order of the d orbitals can distort a crystal far more than it really does."], "caution": "Some of these results are doubtful; see the notes after them.", "structure": {"cell": {"a": 8.209, "b": 8.254, "c": 8.261, "alpha": 107.43, "beta": 107.51, "gamma": 106.74}, "sites": [["Ti", "2i", 0.0284, 0.0913, 0.2823], ["Ti", "2i", 0.1007, 0.2875, 0.033], ["Ti", "2i", 0.3046, 0.0408, 0.1015], ["C", "1a", 0, 0, 0], ["Br", "2i", 0.0793, 0.2282, 0.6949], ["Br", "2i", 0.1432, 0.4431, 0.3692], ["Br", "2i", 0.2213, 0.6951, 0.0776], ["Br", "2i", 0.3136, 0.9228, 0.7737], ["Br", "2i", 0.373, 0.1467, 0.4474], ["Br", "2i", 0.4486, 0.3779, 0.1456]], "relaxed_in": "r²SCAN+U+rVV10 (U = 1.4 eV on Ti)", "before_relaxation": {"source": "a guess, made by putting other elements into another crystal's structure, and relaxing or resizing it with learned potentials", "space_group": "R-3", "cell": {"a": 13.417, "c": 9.328}, "sites": [["Ti", "18f", 0.0411, 0.1416, 0.8703], ["C", "3a", 0, 0, 0], ["Br", "18f", 0.0375, 0.5917, 0.6665], ["Br", "18f", 0.0499, 0.1711, 0.3094]]}}, "values": {"formation_energy_eV_per_atom": -1.272, "energy_above_hull_meV_per_atom": 116, "band_gap_eV": 1.17, "gap_is_direct": true, "least_direct_gap_eV": 1.17, "density_g_per_cm3": 4.51, "volume_Å3_per_atom": 24.38, "magnetic_order": "antiferromagnetic", "kind_of_order_is_decided_in_this_method": true, "net_moment_μB_per_formula_unit": 0.0, "dimensions_of_bonding": 3, "is_polar": false, "nearest_neighbours_Å": {"Ti–C": 2.14, "Ti–Br": 2.52}, "neighbours": {"Ti1 and Ti2": "1 C at 2.14 to 2.18 Å, 5 Br (4 at 2.52 to 2.67 and 1 at 3.09 to 3.10 Å) and 4 Ti at 3.04 to 3.23 Å [TiCBr₅ octahedron, uneven bonds, angles 79 to 101°]", "Ti3": "1 C at 2.27 Å, 5 Br at 2.55 to 2.88 Å and 4 Ti (1 at 3.06, 2 at 3.12 and 1 at 3.23 Å) [TiCBr₅ octahedron, uneven bonds, angles 82 to 98°]", "C": "6 Ti (2 at 2.14, 2 at 2.18 and 2 at 2.27 Å)", "Br1 and Br3": "3 Ti (2 at 2.59 to 2.67 and 1 at 3.09 to 3.10 Å, the nearest two 71 to 76° apart)", "Br2, Br5 and Br6": "2 Ti at 2.52 to 2.57 Å (74 to 75° apart)", "Br4": "3 Ti (1 at 2.62, 1 at 2.67 and 1 at 2.88 Å)"}, "lowest_mixture_of_other_formulas": [{"formula": "TiBr2", "space_group": "P-3m1", "share_of_atoms": 0.947, "formation_energy_eV_per_atom": -1.465, "structure_is_from": "the Materials Project"}, {"formula": "C", "share_of_atoms": 0.053}], "energy_above_that_mixture_meV_per_atom": 116}, "notes_on_the_results": {"notes": ["The crystal's relaxation began in space group R-3 with 19 atoms in the primitive cell, and didn't keep that symmetry.", "Through its 1 C and 5 Br, each Ti shares edges with 5 Ti, and corners with 3 Ti (Ti–C/Br–Ti 171 to 180°).", "The strongest bonds, judged by their lengths, form a three-dimensional network, which would be layers without the Ti–Br bonds of 3.10 Å or more.", "The formation energy is relative to Ti's fitted energy, graphite and solid Br₂.", "No other structure of this formula was found to lie lower.", "Occupations of the d shells' natural orbitals, out of 1 for each spin, with U = 1.4 eV on Ti: Ti1, majority 0.97, 0.35, 0.22, 0.19, 0.17 and minority 0.22, 0.19, 0.15, 0.14, 0.07; Ti2, majority 0.78, 0.44, 0.27, 0.19, 0.14 and minority 0.23, 0.20, 0.15, 0.13, 0.10; Ti3, majority 0.78, 0.67, 0.24, 0.19, 0.12 and minority 0.20, 0.17, 0.10, 0.09 × 2.", "The electrons with a U may settle in several states, and this is the lowest that a search found in this cell. The orbitals with a U have less symmetry than the starting structure, and the atoms were free to follow.", "The band gap is direct, at a point near k = (0.03, −0.45, 0.26). The valence bands are as high at the zone-boundary point k = (0, 0.5, −0.5), to within 0.01 eV. The conduction bands are as low at the zone-boundary point k = (0, 0.5, 0), to within 0.01 eV. Here k is in the reciprocal axes of the conventional cell."]}, "run_times": {"relaxation_and_ground_state": ["The learned potential PET-MAD, first guess at the structure, which DFT may not use (19 atoms): 16 s on 4 vCPUs (AMD EPYC).", "r²SCAN+U+rVV10 single point, 44 runs: from 4 s (19 atoms, 3×3×3 k-mesh, light settings) to 2.2 min (19 atoms, 128 k-points, spin-polarised) on 16 vCPUs, summing to 34 min.", "r²SCAN+U+rVV10 single point, 2 runs (19 atoms, light settings): 14 s (3×3×3 k-mesh) and 17 s (32 k-points) on 4 vCPUs (Intel Xeon).", "r²SCAN+U+rVV10 relaxation, 8 runs (19 atoms): from 20 s (54 k-points, 8 steps) to 4.4 min (54 k-points, spin-polarised, 11 steps) on 16 vCPUs (Intel Xeon), summing to 18 min.", "r²SCAN+U+rVV10 single point, 9 runs (spin-polarised): from 38 s (19 atoms, 54 k-points, light settings) to 7.8 min (19 atoms, 3×3×3 k-mesh) on 16 vCPUs (Intel Xeon), summing to 33 min.", "r²SCAN+U+rVV10 relaxation, with its SCF unconverged, 2 runs (19 atoms, 54 k-points, spin-polarised): 7.6 to 8.9 min each on 16 vCPUs (Intel Xeon).", "r²SCAN+U+rVV10 relaxation, 2 runs (19 atoms, 54 k-points, spin-polarised): 22 min (9 steps) and 34 min (11 steps) on 32 vCPUs (Intel Xeon).", "r²SCAN+U+rVV10 relaxation (38 atoms, 3×3×3 k-mesh, spin-polarised, 9 steps): 71 min on 16 vCPUs (Intel Xeon).", "r²SCAN+U+rVV10 search for the lowest filling of the orbitals, 5 runs (19 atoms, spin-polarised, light settings): from 3.5 min (8 k-points) to 39 min (2×2×2 k-mesh) on 4 vCPUs (Intel Xeon), summing to 2.0 h.", "r²SCAN+U+rVV10 single point with band energies, 2 runs (19 atoms, 96 k-points, spin-polarised): 2.0 min (bands at 46 k-points) and 2.9 min (bands at 121 k-points) on 16 vCPUs (Intel Xeon).", "Together these used 85 vCPU-hours."]}}